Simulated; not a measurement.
{"formula": "AgCo(SeO3)2", "space_group": "Pna2_1", "property": "effective masses", "method": {"name": "r²SCAN+U without spin–orbit coupling or phonons, as the bare bands' conductivity masses, averaged over each edge's carriers at 300 K", "program": "The DFT code and BoltzTraP2 26.3.1"}, "notes": ["A carrier's mass is the harmonic mean over directions.", "The distance to the next band is the least at one k-point, among the states within 0.1 eV of the edge.", "The remaining notes are on the crystal's structure and ground state.", "r²SCAN+U puts Cu's and Ag's filled d levels too high, so such a compound's gap is typically 0.8 to 1.5 eV too narrow, and can close."], "caution": "Some of these results are doubtful; see the notes after them.", "structure": {"cell": {"a": 13.573, "b": 5.105, "c": 7.454}, "sites": [["Ag", "4a", 0.1201, 0.1116, 0], ["Co", "4a", 0.1262, 0.7902, 0.4891], ["Se", "4a", 0.0335, 0.3062, 0.6794], ["Se", "4a", 0.2158, 0.2707, 0.3016], ["O", "4a", 0.0141, 0.5889, 0.5608], ["O", "4a", 0.0409, 0.091, 0.5005], ["O", "4a", 0.0865, 0.7553, 0.2393], ["O", "4a", 0.1652, 0.8341, 0.7367], ["O", "4a", 0.2103, 0.4889, 0.4798], ["O", "4a", 0.2376, 0.9888, 0.4166]], "relaxed_in": "r²SCAN+U (U = 2.3 eV on Co)", "starting_structure": "a guess, made by putting other elements into another crystal's structure, and relaxing or resizing it with learned potentials"}, "values": {"electron_mass_mₑ": 1.0, "electron_masses_by_direction_mₑ": {"along c": 0.96, "along a": 1.0, "along b": 1.2}, "electron_density_of_states_mass_mₑ": 0.99, "effective_density_of_conduction_states_at_300_K_per_cm3": 2.5e+19, "conduction_bottom_at": "Γ", "distance_to_the_next_conduction_band_eV": 0.25, "hole_mass_mₑ": 3.9, "hole_masses_by_direction_mₑ": {"along c": 2.5, "along a": 4.3, "along b": 7.5}, "hole_density_of_states_mass_mₑ": 4.2, "effective_density_of_valence_states_at_300_K_per_cm3": 2.2e+20, "valence_top_at": "Γ", "distance_to_the_next_valence_band_eV": 0.0}, "ground_state": {"method": "r²SCAN+U", "program": "dft", "energy_above_hull_meV_per_atom": 12, "magnetic_order": "none"}, "notes_on_the_results": {"on_the_method": {"known_error": "We have no test on bands as narrow as its holes', whose masses depend strongly on the functional and the U, and whose real carriers often hop as small polarons."}}, "run_times": {"this_property": ["r²SCAN+U single point with band energies, 6 runs (40 atoms, 80 k-points): from 69 s (bands at 44 k-points) to 6.2 min (bands at 320 k-points) on 16 vCPUs (Intel Xeon), summing to 21 min.", "BoltzTraP2, band interpolation and Boltzmann transport (40 atoms, 12 bands, 457 irreducible k-points): 13 s on 4 vCPUs (AMD EPYC).", "Together these used 5.5 vCPU-hours."]}}